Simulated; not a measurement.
{"formula": "RbPdRhF6", "space_group": "Imma", "property": "orbital make-up of the electronic states", "method": {"name": "r²SCAN, with Löwdin's projections of the states", "program": "our DFT code", "known_error": "In our tests on 61 crystals, our DFT code and VASP agreed within 0.05 eV on a centre and 1 point on a share nine times in ten, but another choice of orbitals often changes a share by 10 to 60% of itself, and typically moves a centre by 0.1 eV, or by 0.3 for an early metal's d and 0.7 for a metal's p."}, "notes": ["Our DFT code projects the states on free atoms' orbitals, made orthogonal by Löwdin's method, and our own script averages over energy, so counts and shares are approximate.", "A shell's centre is the mean energy of the middle 80% of its filled states, over all its element's atoms, and its marks are the means around their 10% and 90% points. Its count includes its share of the bonds, so a formally empty shell has one too.", "What a shell has below the lowest energy that is counted, as in the 2s bands of N, O and F, is left out, so its count can be short.", "Energies are from the valence-band top, and states are counted down to −12 eV, or −17 for Rb 4p. A shell may have gaps between its marks, so its centre is a mean and needn't be a level. Weight in a distant band can pull a mark far out, and the centre too.", "The shares of the highest filled and the lowest empty state are means over any states that are degenerate with them. Those within 0.3 eV can differ, since a flatter band nearby can outweigh that state.", "The rest of the states lies in shells that aren't named, such as most elements' outer s, or in no orbital, as between the atoms. Most metals' empty p shells aren't projected on, so their neighbours' counts and shares take in part of that weight.", "These states are calculated without spin–orbit coupling, which would split Rb 4p.", "The remaining notes are on the crystal's structure and ground state.", "r²SCAN can choose the wrong magnetic order, or give one to a crystal that really has none."], "caution": "The crystal's structure or ground state is in some doubt; see the notes after the results.", "values": {"filled_shells": {"Rb 4p": {"electrons_per_atom": 6.0, "centre_eV": -9.75, "lower_mark_eV": -9.8, "upper_mark_eV": -9.7}, "Pd 4d": {"electrons_per_atom": 8.3, "centre_eV": -1.95, "lower_mark_eV": -5.4, "upper_mark_eV": -0.5}, "Rh 4d": {"electrons_per_atom": 7.1, "centre_eV": -2.2, "lower_mark_eV": -6.6, "upper_mark_eV": -0.3}, "F 2p": {"electrons_per_atom": 5.6, "centre_eV": -4.56, "lower_mark_eV": -6.5, "upper_mark_eV": -2.2}}, "shares_within_0.3_eV_of_the_valence_band_top_percent": {"Rh 4d": 36, "F 2p": 32, "Pd 4d": 29, "the rest": 3}, "shares_within_0.3_eV_of_the_conduction_band_bottom_percent": {"Rh 4d": 42, "Pd 4d": 32, "F 2p": 19, "the rest": 6}, "shares_of_the_highest_filled_state_percent": {"Pd 4d": 39, "F 2p": 35, "Rh 4d": 24, "the rest": 3}, "shares_of_the_lowest_empty_state_percent": {"Rh 4d": 68, "F 2p": 19, "Pd 4d": 5, "the rest": 7}}, "structure": {"cell": {"a": 7.474, "b": 7.463, "c": 10.558}, "sites": [["Rb", "4e", 0, 0.25, 0.6246], ["Pd", "4c", 0.25, 0.25, 0.25], ["Rh", "4a", 0, 0, 0], ["F", "4e", 0, 0.25, 0.3482], ["F", "4e", 0, 0.25, 0.9365], ["F", "16j", 0.193, 0.0257, 0.126]], "relaxed_in": "r²SCAN", "starting_structure": "a calculated one from the Alexandria database"}, "ground_state": {"method": "r²SCAN", "program": "our DFT code", "energy_above_hull_meV_per_atom": 12, "magnetic_order": "antiferromagnetic"}, "notes_on_the_results": {"notes": ["The highest energy at which Rb 4p holds most of the states is −9.69 eV, and the next band begins 1.60 eV above that.", "The remaining notes are on the crystal's structure and ground state.", "Without a U, the gap in r²SCAN of a compound with moments on an open d shell can be several times too narrow."]}, "run_times": {"this_property": ["Our DFT code, r²SCAN single point with density of states (18 atoms, 4×4×4 k-mesh, 9×9×9 k-mesh for the density of states, spin-polarised): 2.5 min on 16 vCPUs (Intel Xeon)."]}}